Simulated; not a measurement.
{"formula": "DyBi2O4Cl", "space_group": "P4/mmm", "property": "Bader charges", "method": {"name": "r²SCAN, with Bader's analysis of the density", "program": "our DFT code", "known_error": "In our tests on ten compounds of lanthanides with 4f in the core, our DFT code's charge on the lanthanide was 0.03 to 0.08 e higher than VASP's, and no other element's differed by more."}, "notes": ["A Bader charge is not an oxidation state: in a salt it's usually smaller, and in an alloy it also counts how the atoms share the space.", "Our own script averages the atoms' charges, and gives any maximum of the density on a bond between two like atoms of a non-metal or metalloid to those atoms.", "The values leave out spin–orbit coupling.", "The remaining notes are on the crystal's structure and ground state.", "Dy is calculated as trivalent, with its 4f electrons held in the core, so their moment and levels are left out. Its PAW file is pslibrary's, regenerated with an added f projector that was set by agreement with VASP.", "The gap in r²SCAN is typically 20 to 30% too narrow, by our tests.", "With spin–orbit coupling a gap in r²SCAN is usually too narrow, so it needn't be nearer the real one than the gap without.", "The ground state's values with spin–orbit coupling are our DFT code's without it, plus the changes that VASP finds in r²SCAN, since our DFT code can't add it with our PAW files that hold 4f electrons in the core."], "caution": "The crystal's structure or ground state is in some doubt; see the notes after the results.", "values": {"mean_charges_e": {"Dy": 2.25, "Bi": 1.89, "O": -1.31, "Cl": -0.78}, "mean_basin_volumes_Å3": {"Dy": 12.9, "Bi": 19.9, "O": 13.1, "Cl": 28.4}}, "structure": {"cell": {"a": 3.858, "c": 8.976}, "sites": [["Dy", "1a", 0, 0, 0], ["Bi", "2h", 0.5, 0.5, 0.2771], ["O", "4i", 0, 0.5, 0.1534], ["Cl", "1b", 0, 0, 0.5]], "relaxed_in": "r²SCAN", "starting_structure": "a measured one from the Crystallography Open Database"}, "ground_state": {"method": "r²SCAN", "program": "our DFT code", "energy_above_hull_meV_per_atom": 0, "magnetic_order_without_4f_moments": "none"}, "notes_on_the_results": {"notes": ["The remaining notes are on the crystal's structure and ground state.", "The ground state's band edges weren't searched for again with spin–orbit coupling, so its gap with that may be too wide."]}, "run_times": {"this_property": ["Our DFT code, r²SCAN single point with Bader charges (8 atoms, 294 k-points): 11 s on 4 vCPUs (AMD EPYC)."]}}